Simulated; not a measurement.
{"formula": "SrSnS2", "space_group": "P2_1/c", "property": "electric field gradients and quadrupole couplings", "method": {"name": "r²SCAN+rVV10", "program": "dft", "known_error": "In our tests on 74 crystals, 83 quadrupole couplings of various elements lay typically 10% from the measured ones, and within 25% four times in five, though small ones can be far off."}, "notes": ["The gradients are for atoms at rest. Vzz is the tensor's principal value of largest size. A coupling is the size of eQVzz/h, for the isotope's tabulated quadrupole moment Q (Stone, IAEA, INDC(NDS)-0833, 2021). A site's number counts its element's sites in the structure's order.", "Spin–orbit coupling is left out, which can move the gradients at and beside Sn. In our tests it moved some heavy elements' by next to nothing, and Bi's in Bi₂Se₃ by over half.", "The remaining notes are on the crystal's structure and ground state.", "The gap in r²SCAN+rVV10 is typically 20 to 30% too narrow, by our tests."], "values": {"sites": {"Sr": {"Vzz_1e21_V_per_m2": 4.08, "asymmetry": 0.29, "isotope": "87Sr", "quadrupole_coupling_size_MHz": 30.1, "highest_NQR_line_MHz": 4.98}, "Sn": {"Vzz_1e21_V_per_m2": -15.8, "asymmetry": 0.25}, "S1": {"Vzz_1e21_V_per_m2": 7.75, "asymmetry": 0.08, "Vzz_axis": "along a (towards a neighbouring Sn)", "isotope": "33S", "quadrupole_coupling_size_MHz": 13.0, "highest_NQR_line_MHz": 6.51}, "S2": {"Vzz_1e21_V_per_m2": -7.57, "asymmetry": 0.7, "Vzz_axis": "at 86° to its shortest bond (to Sn)", "isotope": "33S", "quadrupole_coupling_size_MHz": 12.7, "highest_NQR_line_MHz": 6.85}}}, "structure": {"cell": {"a": 5.94, "b": 11.751, "c": 5.986, "beta": 95.4}, "sites": [["Sr", "4e", 0.0451, 0.1226, 0.2617], ["Sn", "4e", 0.4688, 0.6265, 0.7041], ["S", "4e", 0.097, 0.1236, 0.7663], ["S", "4e", 0.4479, 0.6543, 0.1357]], "relaxed_in": "r²SCAN+rVV10", "starting_structure": "a calculated one from the Open Quantum Materials Database"}, "ground_state": {"method": "r²SCAN+rVV10", "program": "dft", "energy_above_hull_meV_per_atom": 0, "magnetic_order": "none"}, "notes_on_the_results": {"notes": ["By Löwdin's projections, S1's p orbital along the axis of Vzz holds 1.44 electrons, and the two across it 1.67 each on average; S2's p orbital along the axis of Vzz holds 1.72 electrons, and the two across it 1.49 each on average. These counts move charge from anions to cations, so they compare only between sites with like neighbours, and to about 0.03 electron. In our tests such counts followed large changes of a gradient, but not always those of about 10%."]}, "run_times": {"this_property": ["r²SCAN+rVV10 single point with electric field gradients (16 atoms, 100 k-points): 12 s on 16 vCPUs (AMD EPYC).", "r²SCAN+rVV10 single point (16 atoms, 100 k-points): 14 s on 16 vCPUs (AMD EPYC).", "Together these used 6.9 vCPU-minutes."]}}